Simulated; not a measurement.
{"formula": "BiGaAsO6", "space_group": "P-31c", "property": "plasma frequency and Fermi velocity", "method": {"name": "r²SCAN", "program": "The DFT code and BoltzTraP2 26.3.1", "known_error": "In our tests on 28 metals, its plasma frequencies missed the measured ones by 13% in the median and were mostly too high, most of all in the magnets Fe and FeSn, at 1.7 and 2.6 times the measured."}, "notes": ["The sums over the Fermi surface are at 300 K, without spin–orbit coupling. The plasma frequency is Drude's, unscreened. All electrons are taken to have one mean free path λ, which isn't calculated. Correlations that make electrons heavier are left out."], "caution": "Some of these results are doubtful; see the notes after them.", "values": {"plasma_frequency_eV": 2.71, "rms_fermi_velocity_1e5_m_per_s": 3.78, "resistivity_times_mean_free_path_1e-16_ohm_m2": 26.8, "lowest_plasma_frequency_eV": 2.45, "highest_plasma_frequency_eV": 3.18, "resistivity_times_mean_free_path_along_best_axis_1e-16_ohm_m2": 20.6, "resistivity_times_mean_free_path_along_worst_axis_1e-16_ohm_m2": 31.6}, "structure": {"cell": {"a": 5.019, "c": 9.413}, "sites": [["Bi", "2b", 0, 0, 0], ["Ga", "2c", "1/3", "2/3", 0.25], ["As", "2d", "2/3", "1/3", 0.25], ["O", "12i", 0.0184, 0.3771, 0.641]], "relaxed_in": "r²SCAN", "starting_structure": "a calculated one from the Alexandria database"}, "ground_state": {"method": "r²SCAN", "program": "dft", "energy_above_hull_meV_per_atom": 91, "magnetic_order": "none"}, "notes_on_the_results": {"notes": ["The plasma frequency is 2.45 eV in the ab plane and 3.18 along c, with a root mean square of 2.71. On their own k-mesh, these sums have 0.22 states per eV and atom at the Fermi level.", "The resistivity times λ is 31.6 × 10⁻¹⁶ Ω m² in the ab plane and 20.6 along c, with a harmonic mean of 26.8.", "A check of the slopes at some points suggests that the interpolation makes the plasma frequency about 4% too low.", "The remaining notes are on the crystal's structure and ground state.", "By the formula's charges, its Bi has a partly filled s shell, so in the real crystal those ions may split into two valences and open a gap. In our tests BaBiO₃, SrBiO₃ and BiO₂ were metals with one Bi site, but had gaps in lower forms with two."]}, "run_times": {"this_property": ["r²SCAN single point with band energies, 27 runs (18 atoms, 320 k-points): from 11 s (bands at 50 k-points) to 2.5 min (bands at 1,411 k-points) on 16 vCPUs, summing to 16 min.", "BoltzTraP2, band interpolation and Boltzmann transport, 5 runs (18 atoms, 2 bands): from 3 s (50 irreducible k-points) to 51 s (2,369 irreducible k-points) on 4 vCPUs (AMD EPYC), summing to 70 s.", "BoltzTraP2, band interpolation and Boltzmann transport, 2 runs (18 atoms, 2 bands): 5.9 min (6,705 irreducible k-points) and 19 min (14,110 irreducible k-points) on 32 vCPUs.", "Together these used 18 vCPU-hours."]}}